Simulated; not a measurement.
{"formula": "Zr4TaZn3", "space_group": "P4/mmm", "property": "magnetic moments under pressure", "method": {"name": "r²SCAN, from cells of slightly less and more volume with the shape and atoms relaxed, at 0 K", "program": "dft", "known_error": "In our tests of r²SCAN on three strongly magnetic metals, the net moment's fall with pressure was within 12% of the measured one in two of them, but three times too small in YFe₂, and in 29 crystals whose d ln m/d ln V was 1 or more, another meta-GGA found no magnetic order in half, and typically differed by a factor of two in the rest."}, "notes": ["The values leave out spin–orbit coupling.", "The remaining notes are on the crystal's structure and ground state.", "The magnetic orders were compared without spin–orbit coupling, which is strong on Ta, and can change which is lowest."], "caution": "Some of these results are doubtful; see the notes after them.", "values": {"log_moment_slope_with_log_volume": 6.29, "hydrostatic_bulk_modulus_GPa": 114}, "structure": {"cell": {"a": 3.336, "c": 13.679}, "sites": [["Zr", "2g", 0, 0, 0.1324], ["Zr", "2g", 0, 0, 0.378], ["Ta", "1c", 0.5, 0.5, 0], ["Zn", "1d", 0.5, 0.5, 0.5], ["Zn", "2h", 0.5, 0.5, 0.2568]], "relaxed_in": "r²SCAN", "starting_structure": "a calculated one from the Alexandria database"}, "ground_state": {"method": "r²SCAN", "program": "dft", "energy_above_hull_meV_per_atom": 51, "magnetic_order": "antiferromagnetic"}, "notes_on_the_results": {"notes": ["With 2% less and more volume (steps of 0.02 in ln V), and the shape and atoms relaxed, in the same magnetic order, the pressure changes by +2.36 and −2.20 GPa, which is a bulk modulus of 114 GPa. Each 1% of volume changes a by 0.25% and c by 0.51%.", "The integral of the spin density's size, which is 0.09 μB per atom, changes by −14.63% when squeezed and by +10.53% when stretched, so d ln m/d ln V is 6.29.", "In this method a strain lowers the structure's energy, so it is mechanically unstable, and these results are for it with its symmetry kept.", "The remaining notes are on the crystal's structure and ground state.", "Only some starts reach its moments, and DFT often gives such a metal moments that the real one lacks, so this one's may not be real."]}, "run_times": {"this_property": ["r²SCAN relaxation in a fixed cell, 7 runs (16 atoms, 288 k-points, spin-polarised): from 33 s (2 steps) to 53 s (4 steps) on 16 vCPUs (AMD EPYC), summing to 5.1 min."]}}